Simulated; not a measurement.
{"molecule": "RhCp(CO)(thf)", "what": "How carbonyl(cyclopentadienyl)(tetrahydrofuran)rhodium ionises, takes up an electron and breaks into ions, in the gas", "formula": "C10H13O2Rh", "ligands": {"Cp": "cyclopentadienyl", "CO": "carbonyl", "thf": "tetrahydrofuran"}, "about": "Each species is calculated as one molecule in vacuum, in its lowest form found. Molecules are chosen to fill series, and some have never been made.", "series": ["The ions of MCp(CO)(thf), in the gas", "The ions of RhCp(CO)L (L neutral), in the gas", "Ions by the loss of Cp from MCp(CO)(thf), in the gas", "Ions by the loss of Cp from RhCp(CO)L (L neutral), in the gas", "Ions by the loss of CO from MCp(CO)(thf), in the gas", "Ions by the loss of CO from RhCp(CO)L (L neutral), in the gas", "Ions by the loss of thf from MCp(CO)(thf), in the gas", "Ions by the loss of L from RhCp(CO)L (L neutral), in the gas"], "method": {"program": "PySCF 2.15.1, with density fitting. Our own code converges most of its orbitals, by direct minimisation, moves the atoms, and does some of its sums in a faster order.", "structures": "Relaxed in ωB97X-D3(BJ) and def2-TZVP (def2-SVP on C and H past 12 atoms), with core potentials beyond Kr, and with diffuse s and p functions for an anion. Differences of its forces gave the harmonic vibrations. Hirshfeld's charges and spins rest on spherical, spin-restricted Hartree–Fock atoms in their ground configurations, with fractional fillings.", "search": "A neutral's shapes, conformers and spins were searched with the learned potential OrbMol-v2, and then with DFT. Each ion was relaxed in its likely spins, first in def2-SVP, from the neutral's structure, from forms that the potential proposed and, with up to 8 atoms, from stretched and bent ones. It's the lowest form that any start reached, even if its bonds changed. Other isomers weren't searched for, and may lie lower.", "energies": "Differences of single points on those structures, with all electrons and scalar relativity (X2C), in x2c-TZVPPall with diffuse s, p and d functions (on H, x2c-TZVPall with a diffuse s). Each electronic state is the lowest found in ωB97X-D3(BJ), and the other methods start from it. Open shells are unrestricted, and so is a singlet where that was found to lower it. The main method is ωB97M-V, whose VV10 term is added after convergence, and B2GP-PLYP is a double hybrid. Each species has the spin that is lowest in ωB97M-V, unless all three other functionals put another lower. PBE0, and r²SCAN more so, tend to spread a hole or an extra electron too widely, which makes such ions too stable. An anion counts only if it holds its electron, in ωB97M-V and at its own structure, since the energy of one that doesn't depends on the basis.", "shared_terms": "Every method's value includes the same spin–orbit shift, from two-component X2C with Boettger's screening, in a split-valence basis, with 30% exact and 70% non-collinear Slater exchange, whose spin part is scaled where a transition metal's spin would otherwise change. In tests that scaling itself lowered a state by up to 0.14 eV (2% of an ionisation energy), and which states had it isn't recorded. The shift can also miss much of a degenerate level's lowering, which matters most in small radicals of heavy metals. Adiabatic values and thresholds are for 0 K, with the same unscaled zero-point energies. Vertical ones have none. An affinity is positive where the anion lies below the neutral.", "neutrals_whose_search_was_refined_in_PBE0-D3(BJ)_in_dft": ["RhCp(CO)(thf)", "Cp", "RhCp(thf)", "CO", "RhCp(CO)", "THF"]}, "checks_against_measurements": ["On 24 measured vertical ionisation energies of transition metals' compounds (d⁰ and d¹⁰ halides and oxides, metallocenes and two carbonyls), ωB97M-V is off by a mean of 0.22 eV (2.3%), which passes the limit of 5% that was set beforehand, as do its trends. It had no case like this one, so this counts as unchecked.", "On 23 measured adiabatic ionisation energies of transition metals' compounds (small oxides, carbonyls, Cp compounds and three monofluorides), ωB97M-V is off by a mean of 0.22 eV (2.9%), which passes the limit of 5% that was set beforehand, as do its trends. It had no case like this one, so this counts as unchecked.", "On 36 measured adiabatic electron affinities of transition metals' compounds (mostly oxides and carbonyls, with only two halides), ωB97M-V is off by a mean of 0.20 eV (9.8%), which passes the limit of 12% that was set beforehand, as do its trends. It had no case like this one, so this counts as unchecked.", "On 14 measured vertical detachment energies (two thirds of them of metal halides' closed-shell anions), ωB97M-V is off by a mean of 0.13 eV (2.7%), but that is too few to judge. It gave no value for 1 more. Its mean signed error is -2.0%, and its largest is 0.22 eV. Its differences between related molecules are 17% off, and 5 of the 5 that are clearly not zero have the right sign. The other methods' mean errors are PBE0-D3(BJ) 11.1% on 14, r²SCAN-D4 15.0% on 14, B2GP-PLYP-D3(BJ) 5.4% on 14, CCSD(T) 1.2% on 14.", "On 16 measured thresholds of dissociative ionisation (of halomethanes, three hydrides and three carbonyls), ωB97M-V is off by a mean of 0.25 eV (2.1%), which passes the limit of 3% that was set beforehand, as do its trends. It had no case like this one, so this counts as unchecked.", "Vertical affinities and the other thresholds have no check of their own."], "check_of_the_search": "120 of these molecules, of up to 25 atoms, were drawn at random and calculated again from other starts, with twice the search. Of 63 main-group ones, 59 kept their ionisation energies and adiabatic affinity within 0.05 eV (about 0.5% of an ionisation energy), and in 1 a value changed by over 0.2 eV or only one search found the ion. Of 57 with a transition metal, 54 kept their ionisation energies and adiabatic affinity within 0.05 eV (about 0.5% of an ionisation energy), and in none a value changed by over 0.2 eV or only one search found the ion.", "check_in_a_second_code": "Psi4 1.11 repeated ωB97M-V's single points for 56 small molecules drawn at random, from its own first guess and with no search for the electronic state. Of 99 adiabatic ionisation energies and affinities, 88 agree within 0.02 eV (about 0.2% of an ionisation energy, or 1% of an affinity), and 9 differ by over 0.1 eV. In 8 of those Psi4's total energies are the higher, as they would be if it stopped in a higher state. The median difference is 0.3 meV. ", "doubts": ["Some of these results are doubtful; see the notes after them."], "ionisation": {"vertical_ionisation_energy": {"eV": {"ωB97M-V": 6.32, "PBE0-D3(BJ)": 6.24, "r²SCAN-D4": 6.21, "B2GP-PLYP-D3(BJ)": 6.38}, "agreement": "They agree on its sign, and span 0.17 eV (3% of ωB97M-V's).", "of_which_eV": {"spin–orbit": -0.01}}, "adiabatic_ionisation_energy": {"eV": {"ωB97M-V": 5.93, "PBE0-D3(BJ)": 5.92, "r²SCAN-D4": 5.96, "B2GP-PLYP-D3(BJ)": 6.09}, "agreement": "They agree on its sign, and span 0.17 eV (3% of ωB97M-V's).", "of_which_eV": {"zero-point": 0.02, "spin–orbit": 0.0}}, "the_ion's_relaxation_from_the_neutral's_structure_in_ωB97M-V_eV": -0.41, "the_orbital_that_is_emptied_in_ωB97M-V": {"percent_on": {"Rh 4d": 50, "C 2p": 43, "O 2p": 4}, "rms_radius_Å": 1.9, "without_that_electron_it_is_a": "doublet"}}, "attachment": {"adiabatic_electron_affinity": {"the_ion_is": "loosely held pieces", "eV": {"ωB97M-V": 0.82, "PBE0-D3(BJ)": 0.91, "r²SCAN-D4": 0.95, "B2GP-PLYP-D3(BJ)": 0.88}, "agreement": "They agree on its sign, and span 0.13 eV (16% of ωB97M-V's).", "of_which_eV": {"zero-point": 0.09, "spin–orbit": 0.01}}, "anion's_vertical_detachment_energy": {"the_ion_is": "loosely held pieces", "eV": {"ωB97M-V": 2.06, "PBE0-D3(BJ)": 2.02, "r²SCAN-D4": 2.05, "B2GP-PLYP-D3(BJ)": 2.34}, "agreement": "They agree on its sign, and span 0.32 eV (16% of ωB97M-V's)."}, "the_extra_electron's_orbital_in_the_relaxed_anion_in_ωB97M-V": {"percent_on": {"Rh 4d": 46, "C 2p": 28, "Rh 5s": 17}, "rms_radius_Å": 1.9, "note": "One of the two states is a broken-symmetry singlet, which can make this orbital too local.", "without_that_electron_it_is_a": "singlet"}, "notes": ["At the neutral's structure, RhCp(CO)(thf)⁻ isn't bound in these calculations, so no vertical affinity is given.", "RhCp(CO)(thf)⁻ has 1 stretched or broken Rh–O bond (4.43 Å). Without the long bond, its pieces are C6H5ORh (Hirshfeld charge -0.90) and C4H8O (Hirshfeld charge -0.11).", "A spectrum is unlikely to show the adiabatic value, since that form is so unlike the neutral, and a barrier may lie between them.", "With its dipole of 4.3 D in ωB97M-V, the neutral may hold an electron very weakly at its own structure, farther out than these bases reach."]}, "breaking": {"a_threshold_is": "The least energy that an electron has to bring, for two parts at rest in their lowest forms. An ion can appear later than that, since no barrier or rate of breaking is calculated, and attachment happens only at the molecule's resonances, which aren't calculated either. A negative threshold means that the step gives out energy. To break a bond into neutrals or an ion pair, an electron usually has to excite the molecule first, which can take several eV more than the energy given. Only the breaks that are listed were calculated, and another, such as one within a ligand or the loss of H2 or HX, may need less.", "breaks": [{"parts": [{"species": "Rh(CO)(thf)", "name": "carbonyl(tetrahydrofuran)rhodium", "spins": {"Rh(CO)(thf)": "doublet", "Rh(CO)(thf)⁺": "triplet", "Rh(CO)(thf)⁻": "singlet"}, "in_ωB97M-V_eV": {"adiabatic ionisation energy": 6.55, "adiabatic electron affinity": 0.57}}, {"species": "Cp", "name": "cyclopentadienyl radical", "spins": {"Cp": "doublet", "Cp⁺": "triplet", "Cp⁻": "singlet"}, "in_ωB97M-V_eV": {"adiabatic ionisation energy": 8.32, "adiabatic electron affinity": 1.78}}], "thresholds": [{"bond dissociation energy at 0 K": "RhCp(CO)(thf) → Rh(CO)(thf) + Cp", "eV": {"ωB97M-V": 2.85, "PBE0-D3(BJ)": 2.83, "r²SCAN-D4": 2.9, "B2GP-PLYP-D3(BJ)": 3.07}, "agreement": "They agree on its sign, and span 0.24 eV (8% of ωB97M-V's).", "of_which_eV": {"zero-point": -0.18, "spin–orbit": -0.07}}, {"dissociative ionisation": "e⁻ + RhCp(CO)(thf) → Rh(CO)(thf)⁺ + Cp + 2 e⁻", "eV": {"ωB97M-V": 9.4, "PBE0-D3(BJ)": 9.43, "r²SCAN-D4": 9.66, "B2GP-PLYP-D3(BJ)": 9.94}, "agreement": "They agree on its sign, and span 0.54 eV (6% of ωB97M-V's).", "of_which_eV": {"zero-point": -0.18, "spin–orbit": -0.06}, "dissociation_energy_of_RhCp(CO)(thf)⁺_into_these_in_ωB97M-V_eV": 3.46}, {"dissociative ionisation": "e⁻ + RhCp(CO)(thf) → Rh(CO)(thf) + Cp⁺ + 2 e⁻", "eV": {"ωB97M-V": 11.17, "PBE0-D3(BJ)": 11.07, "r²SCAN-D4": 11.1, "B2GP-PLYP-D3(BJ)": 11.26}, "agreement": "They agree on its sign, and span 0.19 eV (2% of ωB97M-V's).", "of_which_eV": {"zero-point": -0.1, "spin–orbit": -0.07}, "dissociation_energy_of_RhCp(CO)(thf)⁺_into_these_in_ωB97M-V_eV": 5.23}, {"dissociative attachment": "e⁻ + RhCp(CO)(thf) → Rh(CO)(thf)⁻ + Cp", "eV": {"ωB97M-V": 2.28, "PBE0-D3(BJ)": 2.02, "r²SCAN-D4": 1.89, "B2GP-PLYP-D3(BJ)": 1.8}, "agreement": "They agree on its sign, and span 0.48 eV (21% of ωB97M-V's).", "of_which_eV": {"zero-point": -0.2, "spin–orbit": 0.01}, "dissociation_energy_of_RhCp(CO)(thf)⁻_into_these_in_ωB97M-V_eV": 3.11}, {"dissociative attachment": "e⁻ + RhCp(CO)(thf) → Rh(CO)(thf) + Cp⁻", "eV": {"ωB97M-V": 1.07, "PBE0-D3(BJ)": 1.09, "r²SCAN-D4": 1.22, "B2GP-PLYP-D3(BJ)": 1.24}, "agreement": "They agree on its sign, and span 0.17 eV (16% of ωB97M-V's).", "of_which_eV": {"zero-point": -0.18, "spin–orbit": -0.07}, "dissociation_energy_of_RhCp(CO)(thf)⁻_into_these_in_ωB97M-V_eV": 1.89}, {"ion pair": "e⁻ + RhCp(CO)(thf) → Rh(CO)(thf)⁺ + Cp⁻ + e⁻", "eV": {"ωB97M-V": 7.62, "PBE0-D3(BJ)": 7.7, "r²SCAN-D4": 7.97, "B2GP-PLYP-D3(BJ)": 8.1}, "agreement": "They agree on its sign, and span 0.48 eV (6% of ωB97M-V's).", "of_which_eV": {"zero-point": -0.18, "spin–orbit": -0.06}}]}, {"parts": [{"species": "RhCp(thf)", "name": "(cyclopentadienyl)(tetrahydrofuran)rhodium", "spins": {"RhCp(thf)": "triplet", "RhCp(thf)⁺": "doublet", "RhCp(thf)⁻": "quartet"}, "in_ωB97M-V_eV": {"adiabatic ionisation energy": 5.56, "adiabatic electron affinity, to RhCp(thf)⁻ (as loosely held pieces)": 0.01}, "notes": ["RhCp(thf)⁻ has 1 stretched or broken Rh–O bond (5.69 Å). Without the long bond, its pieces are C5H5Rh (Hirshfeld charge -0.87) and C4H8O (Hirshfeld charge -0.13)."]}, {"species": "CO", "name": "carbon monoxide", "spins": {"CO": "singlet", "CO⁺": "doublet"}, "in_ωB97M-V_eV": {"adiabatic ionisation energy": 14.21}, "notes": ["No form of CO⁻ was found that holds its electron and lies less than 1 eV above CO, in ωB97X-D3(BJ) and without zero-point energy."]}], "thresholds": [{"bond dissociation energy at 0 K": "RhCp(CO)(thf) → RhCp(thf) + CO", "eV": {"ωB97M-V": 1.92, "PBE0-D3(BJ)": 2.25, "r²SCAN-D4": 2.49, "B2GP-PLYP-D3(BJ)": 2.54}, "agreement": "They agree on its sign, and span 0.62 eV (32% of ωB97M-V's).", "of_which_eV": {"zero-point": -0.12, "spin–orbit": -0.01}}, {"dissociative ionisation": "e⁻ + RhCp(CO)(thf) → RhCp(thf)⁺ + CO + 2 e⁻", "eV": {"ωB97M-V": 7.48, "PBE0-D3(BJ)": 7.74, "r²SCAN-D4": 7.99, "B2GP-PLYP-D3(BJ)": 7.91}, "agreement": "They agree on its sign, and span 0.51 eV (7% of ωB97M-V's).", "of_which_eV": {"zero-point": -0.09, "spin–orbit": -0.01}, "dissociation_energy_of_RhCp(CO)(thf)⁺_into_these_in_ωB97M-V_eV": 1.54}, {"dissociative ionisation": "e⁻ + RhCp(CO)(thf) → RhCp(thf) + CO⁺ + 2 e⁻", "eV": {"ωB97M-V": 16.13, "PBE0-D3(BJ)": 16.22, "r²SCAN-D4": 16.33, "B2GP-PLYP-D3(BJ)": 16.57}, "agreement": "They agree on its sign, and span 0.44 eV (3% of ωB97M-V's).", "of_which_eV": {"zero-point": -0.11, "spin–orbit": -0.01}, "dissociation_energy_of_RhCp(CO)(thf)⁺_into_these_in_ωB97M-V_eV": 10.2}, {"dissociative attachment": "e⁻ + RhCp(CO)(thf) → RhCp(thf)⁻ (as loosely held pieces) + CO", "eV": {"ωB97M-V": 1.91, "PBE0-D3(BJ)": 2.08, "r²SCAN-D4": 2.32, "B2GP-PLYP-D3(BJ)": 2.5}, "agreement": "They agree on its sign, and span 0.59 eV (31% of ωB97M-V's).", "of_which_eV": {"zero-point": -0.18, "spin–orbit": -0.01}, "dissociation_energy_of_RhCp(CO)(thf)⁻_into_these_in_ωB97M-V_eV": 2.73}, {"ion pair": "e⁻ + RhCp(CO)(thf) → RhCp(thf)⁻ (as loosely held pieces) + CO⁺ + e⁻", "eV": {"ωB97M-V": 16.12, "PBE0-D3(BJ)": 16.06, "r²SCAN-D4": 16.16, "B2GP-PLYP-D3(BJ)": 16.53}, "agreement": "They agree on its sign, and span 0.47 eV (3% of ωB97M-V's).", "of_which_eV": {"zero-point": -0.18, "spin–orbit": -0.01}}]}, {"parts": [{"species": "RhCp(CO)", "name": "carbonyl(cyclopentadienyl)rhodium", "spins": {"RhCp(CO)": "singlet", "RhCp(CO)⁺": "doublet", "RhCp(CO)⁻": "doublet"}, "in_ωB97M-V_eV": {"adiabatic ionisation energy": 6.74, "adiabatic electron affinity": 1.44}}, {"species": "THF", "name": "tetrahydrofuran", "spins": {"THF": "singlet", "THF⁺": "doublet"}, "in_ωB97M-V_eV": {"adiabatic ionisation energy": 9.22}, "notes": ["No form of THF⁻ was found that holds its electron and lies less than 1 eV above THF, in ωB97X-D3(BJ) and without zero-point energy."]}], "thresholds": [{"bond dissociation energy at 0 K": "RhCp(CO)(thf) → RhCp(CO) + THF", "eV": {"ωB97M-V": 0.98, "PBE0-D3(BJ)": 0.95, "r²SCAN-D4": 1.07, "B2GP-PLYP-D3(BJ)": 1.1}, "agreement": "They agree on its sign, and span 0.15 eV (15% of ωB97M-V's).", "of_which_eV": {"zero-point": -0.09, "spin–orbit": -0.01}}, {"dissociative ionisation": "e⁻ + RhCp(CO)(thf) → RhCp(CO)⁺ + THF + 2 e⁻", "eV": {"ωB97M-V": 7.72, "PBE0-D3(BJ)": 7.72, "r²SCAN-D4": 7.87, "B2GP-PLYP-D3(BJ)": 7.99}, "agreement": "They agree on its sign, and span 0.27 eV (3% of ωB97M-V's).", "of_which_eV": {"zero-point": -0.05, "spin–orbit": -0.01}, "dissociation_energy_of_RhCp(CO)(thf)⁺_into_these_in_ωB97M-V_eV": 1.79}, {"dissociative ionisation": "e⁻ + RhCp(CO)(thf) → RhCp(CO) + THF⁺ + 2 e⁻", "eV": {"ωB97M-V": 10.21, "PBE0-D3(BJ)": 10.01, "r²SCAN-D4": 9.98, "B2GP-PLYP-D3(BJ)": 10.42}, "agreement": "They agree on its sign, and span 0.44 eV (4% of ωB97M-V's).", "of_which_eV": {"zero-point": -0.18, "spin–orbit": -0.01}, "dissociation_energy_of_RhCp(CO)(thf)⁺_into_these_in_ωB97M-V_eV": 4.27}, {"dissociative attachment": "e⁻ + RhCp(CO)(thf) → RhCp(CO)⁻ + THF", "eV": {"ωB97M-V": -0.46, "PBE0-D3(BJ)": -0.55, "r²SCAN-D4": -0.58, "B2GP-PLYP-D3(BJ)": -0.53}, "agreement": "They agree on its sign, and span 0.12 eV (26% of ωB97M-V's).", "of_which_eV": {"zero-point": -0.14, "spin–orbit": -0.01}, "dissociation_energy_of_RhCp(CO)(thf)⁻_into_these_in_ωB97M-V_eV": 0.36}, {"ion pair": "e⁻ + RhCp(CO)(thf) → RhCp(CO)⁻ + THF⁺ + e⁻", "eV": {"ωB97M-V": 8.76, "PBE0-D3(BJ)": 8.5, "r²SCAN-D4": 8.33, "B2GP-PLYP-D3(BJ)": 8.79}, "agreement": "They agree on its sign, and span 0.46 eV (5% of ωB97M-V's).", "of_which_eV": {"zero-point": -0.23, "spin–orbit": -0.01}}]}], "notes": ["In ωB97M-V the lowest dissociative ionisation here is e⁻ + RhCp(CO)(thf) → RhCp(thf)⁺ + CO + 2 e⁻, at 7.48 eV. Another is lower in PBE0-D3(BJ) and r²SCAN-D4.", "In ωB97M-V the lowest dissociative attachment here is e⁻ + RhCp(CO)(thf) → RhCp(CO)⁻ + THF, at -0.46 eV. It's the lowest in the other methods too."]}, "structures": [{"species": "RhCp(CO)(thf)", "spin": "singlet", "in_ωB97X-D3(BJ)": {"parts": [{"part": "Rh", "count": 1, "Hirshfeld_charge_e": 0.17}, {"part": "Cp", "count": 1, "distances_Å": {"Rh–C": [2.139, 2.286, 2.287, 2.308, 2.312]}, "Hirshfeld_charge_e": -0.18}, {"part": "CO", "count": 1, "distances_Å": {"Rh–C": 1.826}, "Hirshfeld_charge_e": -0.18}, {"part": "thf", "count": 1, "distances_Å": {"Rh–O": 2.157}, "Hirshfeld_charge_e": 0.19}], "angles_degrees": {"C–Rh–Cp": [137], "C–Rh–O": [94], "Cp–Rh–O": [130]}, "zero_point_energy_eV": 5.791, "atoms_Å": "Rh 0.000 0.000 0.000; C 1.360 0.943 1.576; C 0.602 -0.197 2.043; C -0.790 0.184 2.138; C -0.903 1.454 1.553; C 0.427 1.923 1.204; H 2.443 0.999 1.475; H 1.031 -1.116 2.443; H -1.600 -0.429 2.532; H -1.825 2.018 1.409; H 0.653 2.891 0.756; C 0.384 -1.645 -0.695; O 0.621 -2.681 -1.148; C -0.689 1.421 -4.127; C -2.110 0.918 -3.772; C -1.924 0.185 -2.439; O -0.742 0.771 -1.873; C 0.180 0.934 -2.962; H -0.327 1.021 -5.085; H -0.669 2.518 -4.195; H -2.805 1.762 -3.656; H -2.525 0.248 -4.539; H -2.735 0.323 -1.713; H -1.751 -0.896 -2.581; H 0.953 1.639 -2.630; H 0.653 -0.040 -3.175"}}, {"species": "RhCp(CO)(thf)⁺", "spin": "doublet", "⟨S²⟩_in_ωB97M-V": 0.76, "spins_relaxed": ["doublet", "quartet"], "starts_relaxed": {"by the learned potential": 32, "by DFT": 3}, "in_ωB97X-D3(BJ)": {"parts": [{"part": "Rh", "count": 1, "Hirshfeld_charge_e": 0.38, "Hirshfeld_spin": 0.63}, {"part": "Cp", "count": 1, "distances_Å": {"Rh–C": [2.165, 2.17, 2.207, 2.249, 2.251]}, "Hirshfeld_charge_e": 0.24, "Hirshfeld_spin": 0.28}, {"part": "CO", "count": 1, "distances_Å": {"Rh–C": 1.932}, "Hirshfeld_charge_e": 0.07, "Hirshfeld_spin": 0.05}, {"part": "thf", "count": 1, "distances_Å": {"Rh–O": 2.091}, "Hirshfeld_charge_e": 0.31, "Hirshfeld_spin": 0.04}], "angles_degrees": {"C–Rh–Cp": [128], "C–Rh–O": [96], "Cp–Rh–O": [136]}, "zero_point_energy_eV": 5.814, "atoms_Å": "Rh 0.000 0.000 0.000; C 1.905 0.782 0.909; C 1.339 -0.260 1.688; C 0.041 0.182 2.157; C -0.182 1.496 1.669; C 0.926 1.826 0.825; H 2.872 0.760 0.408; H 1.813 -1.211 1.931; H -0.622 -0.382 2.814; H -1.068 2.106 1.842; H 1.045 2.762 0.278; C -0.689 -1.800 -0.135; O -1.063 -2.867 -0.124; C -0.278 1.610 -4.062; C -1.533 0.732 -4.056; C -1.262 -0.226 -2.908; O -0.466 0.555 -1.962; C 0.007 1.790 -2.579; H 0.559 1.091 -4.554; H -0.429 2.573 -4.570; H -2.431 1.336 -3.850; H -1.691 0.200 -5.005; H -2.166 -0.565 -2.383; H -0.658 -1.095 -3.215; H -0.562 2.623 -2.136; H 1.073 1.896 -2.336"}}, {"species": "RhCp(CO)(thf)⁻", "spin": "doublet", "⟨S²⟩_in_ωB97M-V": 0.75, "starts_relaxed": {"by the learned potential": 20, "by DFT": 2}, "in_ωB97X-D3(BJ)": {"parts": [{"part": "Rh", "count": 1, "Hirshfeld_charge_e": 0.06, "Hirshfeld_spin": 0.76}, {"part": "Cp", "count": 1, "distances_Å": {"Rh–C": [2.338, 2.353, 2.362, 2.368, 2.374]}, "Hirshfeld_charge_e": -0.57, "Hirshfeld_spin": 0.13}, {"part": "CO", "count": 1, "distances_Å": {"Rh–C": 1.8}, "Hirshfeld_charge_e": -0.39, "Hirshfeld_spin": 0.1}, {"part": "thf", "count": 1, "distances_Å": {"Rh–O": 4.428}, "Hirshfeld_charge_e": -0.11, "Hirshfeld_spin": 0.01}], "angles_degrees": {"C–Rh–Cp": [152], "C–Rh–O": [86], "Cp–Rh–O": [88]}, "zero_point_energy_eV": 5.698, "atoms_Å": "Rh 0.000 0.000 0.000; C 0.891 1.949 0.937; C 1.068 0.911 1.907; C -0.220 0.467 2.305; C -1.196 1.248 1.597; C -0.510 2.184 0.777; H 1.691 2.506 0.447; H 2.022 0.520 2.262; H -0.433 -0.319 3.031; H -2.279 1.164 1.703; H -0.968 2.934 0.131; C 0.681 -0.704 -1.511; O 1.133 -1.147 -2.503; C -0.434 1.686 -3.971; C -1.773 1.015 -3.594; C -2.351 1.941 -2.506; O -1.639 3.176 -2.614; C -0.299 2.799 -2.927; H 0.408 0.980 -3.929; H -0.482 2.116 -4.986; H -2.444 0.941 -4.466; H -1.613 0.005 -3.190; H -3.423 2.164 -2.631; H -2.175 1.497 -1.511; H 0.226 3.697 -3.290; H 0.204 2.412 -2.023"}}], "notes_on_the_results": {"doubts": ["ωB97M-V lies 0.33 eV outside the other functionals' range for RhCp(CO)(thf) → RhCp(thf) + CO, so the main value is unsure. In smaller compounds of transition metals where it did so, CCSD(T) usually lay towards the others.", "The singlet of Rh(CO)(thf)⁺ lies too close to its triplet to be sure of its spin.", "The doublet of RhCp(thf)⁻ lies too close to its quartet to be sure of its spin.", "The methods disagree on the spin of RhCp(CO): the triplet is lower in r²SCAN-D4, by up to 0.03 eV. The relaxed RhCp(CO) is taken as the singlet in every method.", "In ωB97M-V, RhCp(CO)(thf) at the anion's structure is a mixture of spins (⟨S²⟩ is 0.63, against 0.00 for a pure singlet), and no energy is corrected for that.", "The run of RhCp(CO)(thf) at the anion's structure with spin–orbit coupling didn't converge in its own spin, so its values lack that shift."]}, "run_times": ["ωB97X-D3(BJ) relaxations of a neutral species, with its vibrations, and its single points in four functionals and with spin–orbit coupling, and its ions at that structure, its Hartree–Fock orbitals and its dipole in small fields, in PySCF, 2 runs (24 to 26 atoms): 2,584 to 2,926 s each on 16 vCPUs (AMD EPYC, Intel Xeon).", "search over the ions' shapes, conformers and spins, with the learned potential OrbMol-v2, 6 runs (10 to 26 atoms): 28 to 305 s each on 4 vCPUs (AMD EPYC).", "ωB97X-D3(BJ) relaxations of a cation, with its vibrations, and its single points in four functionals and with spin–orbit coupling, in PySCF, 2 runs (24 to 26 atoms): 2,267 to 3,068 s each on 16 vCPUs (AMD EPYC, Intel Xeon).", "ωB97X-D3(BJ) relaxations of an anion, with its vibrations, and its single points in four functionals and with spin–orbit coupling, in PySCF, 2 runs (24 to 26 atoms): 3,913 to 4,073 s each on 16 vCPUs (AMD EPYC).", "search over shapes, conformers and spins, with the learned potential OrbMol-v2 (16 atoms): 29 s on 4 vCPUs (AMD EPYC).", "ωB97X-D3(BJ) relaxations of a neutral species, with its vibrations, and its single points in four functionals and with spin–orbit coupling, and its ions at that structure, its Hartree–Fock orbitals and its dipole in small fields, in PySCF, 2 runs (13 to 16 atoms): 1,160 to 1,287 s each on 8 vCPUs (AMD EPYC).", "ωB97X-D3(BJ) relaxations of a cation, with its vibrations, and its single points in four functionals and with spin–orbit coupling, in PySCF, 2 runs (13 to 16 atoms): 653 to 1,496 s each on 8 vCPUs (AMD EPYC).", "ωB97X-D3(BJ) relaxations of an anion, with its vibrations, and its single points in four functionals and with spin–orbit coupling, in PySCF, 2 runs (13 to 16 atoms): 968 to 1,712 s each on 8 vCPUs (AMD EPYC, Intel Xeon).", "ωB97X-D3(BJ) relaxations of a neutral species, with its vibrations, and its single points in four functionals and with spin–orbit coupling, and its ions at that structure, its Hartree–Fock orbitals and its dipole in small fields, in PySCF, 3 runs (2 to 13 atoms): 21 to 519 s each on 4 vCPUs (AMD EPYC).", "ωB97X-D3(BJ) relaxations of a cation, with its vibrations, and its single points in four functionals and with spin–orbit coupling, in PySCF, 3 runs (2 to 13 atoms): 26 to 537 s each on 4 vCPUs (AMD EPYC).", "ωB97X-D3(BJ) relaxations of an anion, with its vibrations, and its single points in four functionals and with spin–orbit coupling, in PySCF (10 atoms): 441 s on 4 vCPUs (AMD EPYC).", "ωB97X-D3(BJ) relaxations of an anion, in PySCF, 2 runs (2 to 13 atoms): 14 to 40 s each on 4 vCPUs (AMD EPYC, Intel Xeon).", "a repeat of two charges' ωB97M-V single points, for the orbital between them, in PySCF (26 atoms): 641 s on 16 vCPUs (AMD EPYC)."]}